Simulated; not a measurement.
{"formula": "Mg4MnTe4S", "space_group": "I-4", "property": "magnetic ground state among collinear orders", "method": {"name": "r²SCAN+rVV10", "program": "dft", "known_error": "On insulators without a U in our tests, it told rightly whether a magnet has a net moment or is an antiferromagnet in 124 of 135, missed measured ordered moments by 0.4 μB on average, and gave an order to 9 of 22 that really have none. Its competing phases and elements may have used one too. Put on one zero, their energies agreed within 0.13 meV per atom in nine of ten, but about one magnetic run in fifty ended in another state."}, "notes": ["The moments are spins alone, and a site's is that within a sphere whose radius is about 0.4 of its atom's shortest bond.", "The values with spin–orbit coupling rest on a further run, with no atom moved and the spins started along c. All the others leave it out.", "Without a U, the gap in r²SCAN+rVV10 of a compound with moments on an open d shell can be several times too narrow.", "With spin–orbit coupling a gap in r²SCAN+rVV10 is usually too narrow, so it needn't be nearer the real one than the gap without."], "caution": "Some of these results are doubtful; see the notes after them.", "structure": {"cell": {"a": 9.867, "c": 6.258}, "sites": [["Mg", "8g", 0.0913, 0.3147, 0.4736], ["Mn", "2a", 0, 0, 0], ["Te", "8g", 0.0997, 0.7963, 0.7529], ["S", "2c", 0, 0.5, 0.25]], "relaxed_in": "r²SCAN+rVV10", "starting_structure": "a calculated one, made by putting other elements into a structure from the Materials Project or the Crystallography Open Database and relaxing it with the learned potential PET-OMat"}, "values": {"magnetic_order": "antiferromagnetic", "kind_of_order_is_decided_in_this_method": true, "net_moment_μB_per_formula_unit": 0.0, "site_moments_μB": {"Mn": [4.39, -4.39]}, "with_spin_orbit": {"sizes_of_spin_moments_μB": {"Mn": 4.39}}, "without_it_on_the_same_k_points": {"sizes_of_spin_moments_μB": {"Mn": 4.39}}, "list_of_orders": [{"order": "the ground state's order (spins opposed in none of the Mn–Mn pairs at 6.26 Å and all at 7.65 Å)", "energy_meV_per_magnetic_atom": -1.0}, {"order": "spins opposed in all of the Mn–Mn pairs at 6.26 Å and half at 7.65 Å", "energy_meV_per_magnetic_atom": -0.8}, {"order": "spins opposed in none of the Mn–Mn pairs at 6.26 Å and half at 7.65 Å", "energy_meV_per_magnetic_atom": -0.6}, {"order": "parallel spins", "energy_meV_per_magnetic_atom": 0}]}, "ground_state": {"method": "r²SCAN+rVV10", "program": "dft", "energy_above_hull_meV_per_atom": 36}, "notes_on_the_results": {"notes": ["By their coarse meshes of k-points, the list's energies can be several meV off.", "Spins are parallel out to 6.26 Å, and opposed in all of the Mn–Mn pairs at 7.65 Å and in none at 9.87 Å. The spins form alternating (100) layers, 4.9 Å apart. With its spins parallel, the net moment is 5.00 μB per formula unit, which counts the spin outside the spheres too.", "This is the lowest state found from four collinear starts. The list's distances and energies, per Mn, are from rougher runs with fewer k-points, on the structure relaxed from parallel spins. With the full k-points, and relaxed only where that promised a gain, this state lies 0.9 meV per Mn below parallel spins. Relaxing this order promised next to no gain, so its structure is the one to which the parallel start relaxed."]}}